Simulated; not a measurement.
{"formula": "EuMgPb", "space_group": "Pnma", "property": "surface energy and work function", "of": {"face": "(1 0 0)", "termination": "Eu, with Mg at 1.08 Å beneath it as cut"}, "method": {"name": "r²SCAN on a slab", "program": "dft", "known_error": "In our r²SCAN tests on four faces of Fe and Ni, work functions were 0.25 to 1.0 eV too low, and Fe's mean surface energy matched measurement; other magnets' are untested."}, "notes": ["The slab was started in the crystal's magnetic order, and no other was tried at the face.", "The surface stress is rough: in our test on one face of a metal, it went from 0.8 to 1.9 N/m with the mesh and the thickness.", "The moments are sizes, for each element's outermost atoms, however deep those lie. Each is within a sphere whose radius is about 0.4 of its atom's shortest bond, so a change in that bond at the face changes the value by that alone.", "The cut breaks 13.8 Eu–Mg (3.51 to 3.74 Å), 9.2 Eu–Eu (4.16 to 4.20 Å), 9.2 Eu–Pb (3.41 Å), 4.6 Mg–Mg (3.60 Å) and 4.6 Mg–Pb (3.07 Å) bonds per nm², for the two new faces together.", "The slab is bare and stoichiometric. A learned potential (PET-OMat) chose its cut and starting positions, from which r²SCAN relaxed it. A reconstruction may have been missed, and no other thickness was tried.", "The values leave out spin–orbit coupling.", "The remaining notes are on the crystal's structure and ground state.", "r²SCAN puts Eu's filled 4f levels too high, which narrows the gap of a compound of divalent Eu or closes it, and its volume can be 5% too small.", "r²SCAN can choose the wrong magnetic order in a metal."], "caution": "The crystal's structure or ground state is in some doubt; see the notes after the results.", "structure": {"cell": {"a": 8.039, "b": 4.851, "c": 8.963}, "sites": [["Eu", "4c", 0.0143, 0.25, 0.191], ["Mg", "4c", 0.1485, 0.25, 0.5661], ["Pb", "4c", 0.2697, 0.25, 0.8914]], "relaxed_in": "r²SCAN", "starting_structure": "a calculated one from the Materials Project", "slab": {"atoms": 24, "thickness_A": 16.1, "surface_cell": {"a": 4.85, "b": 8.96, "gamma": 90.0}}}, "values": {"surface_energy_J_per_m2": 0.74, "work_function_eV": 2.19, "tensile_surface_stress_averaged_over_directions_N_per_m": 0.4, "outer_atoms_move_out_from_slab_middle_A": {"Eu": -0.19}, "moment_within_spheres_of_topmost_atoms_μB": {"Eu": 6.96}, "their_moment_within_spheres_in_the_crystal_μB": {"Eu": 6.92}}, "ground_state": {"method": "r²SCAN", "program": "dft", "energy_above_hull_meV_per_atom": 0, "magnetic_order": "ferromagnetic", "kind_of_order_is_decided_in_this_method": false}, "notes_on_the_results": {"notes": ["The remaining notes are on the crystal's structure and ground state.", "The magnetic order is undecided, since the lowest states are too close to rank with confidence.", "Spin–orbit coupling takes the ground state's density of states at the Fermi level from 0.28 to 0.65 per eV per atom. So large a change may come from a sharp peak, and is then unreliable."]}, "run_times": {"this_property": ["The learned potential PET-OMat, first guess at the structure, which DFT may not use (12 atoms): 8 s on 4 vCPUs (Intel Xeon).", "The learned potential PET-OMat, screening and relaxations of candidate slabs, 3 runs (at most 96 atoms): from 30 s (1 face) to 3.2 min (13 faces) on 16 vCPUs, summing to 4.3 min.", "r²SCAN relaxation in a fixed cell, 3 runs (24 atoms, spin-polarised, cell with vacuum): from 68 s (24 k-points, 4 steps) to 98 s (40 k-points, 5 steps) on 16 vCPUs (AMD EPYC), summing to 4.4 min.", "r²SCAN single point, 6 runs (spin-polarised): from 49 s (12 atoms, 756 k-points) to 2.0 min (24 atoms, 84 k-points, cell with vacuum) on 16 vCPUs (AMD EPYC), summing to 8.6 min.", "Together these used 4.6 vCPU-hours.", "These runs were for 3 cuts of its faces together."]}}